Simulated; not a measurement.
{"formula": "CeCmPo6", "space_group": "Amm2", "property": "one free layer's structure and bands, and the energy to peel it off the crystal", "method": {"name": "r²SCAN+rVV10", "program": "dft", "known_error": "Layers with moments or a Hubbard U are all but untested against measurement, and in our tests of r²SCAN+rVV10 on others its exfoliation energies lay within the wide scatter of measurements for three crystals and 35% under the one measurement for a fourth, and of gapless layers only graphene has been compared, whose work function it put 0.3 eV too low."}, "notes": ["The layer is polar, so its work functions are for its lower face and then its upper one, by the heights in its structure.", "The layer's values leave out spin–orbit coupling.", "The free layer keeps the order of spins that it has within the crystal, and no other was tried.", "r²SCAN can give a metal moments that the real one lacks, so the layer's may be false, and so may the bands that it has with them.", "With f moments and little or no gap, the free layer can settle with other f orbitals filled than the crystal has, which isn't checked directly, and which probably made an exfoliation energy about 75% too large in one test.", "The layer was relaxed with about 14 Å of vacuum between its images, keeping its symmetry, and wasn't tested for distortions or unstable vibrations. Its cell is converged to about 0.3% by its stress, with any steps made between relaxations in fixed cells.", "The space group and the ground state are the bulk crystal's, as are the sizes of the errors in the later notes, though their warnings about the method hold for the layer too.", "The remaining notes are on the crystal's structure and ground state.", "One compound that might be among its lowest competing phases, Ce₁₀Po₁₉ (structure by analogy, space group P4_2/n, with 58 atoms in its primitive cell), went uncalculated, so the energy above the hull may be too low.", "Nearly all the compounds of Cm and Po from which the hull is built are copies of like elements' compounds, so a missing competing phase is likelier than usual.", "r²SCAN leaves the 4f electron of trivalent Ce at the Fermi level, which can make an insulator a metal. A partly filled 4f shell has several states in r²SCAN, and a calculation can end in one that is up to 0.1 eV per atom above the lowest.", "r²SCAN+rVV10 can give a metal moments that are too large, or that the real one lacks, and can choose the wrong order."], "caution": "Some of these results are doubtful; see the notes after them.", "structure": {"free_layer": {"layer_group_in_its_standard_setting": "p4mm", "cell": {"a": 6.413, "b": 6.413, "gamma": 90.0}, "columns": ["element", "x", "y", "height_Å", "moment_within_its_sphere_μB"], "atoms": [["Ce", 0.0, 0.0, -2.126, -0.96], ["Ce", 0.5, 0.5, -2.126, 0.96], ["Cm", 0.0, 0.5, 2.159, 6.92], ["Cm", 0.5, 0.0, 2.159, -6.92], ["Po", 0.25, 0.25, -4.737, 0.0], ["Po", 0.25, 0.75, -4.737, 0.0], ["Po", 0.75, 0.25, -4.737, 0.0], ["Po", 0.75, 0.75, -4.737, 0.0], ["Po", 0.0, 0.5, -1.176, -0.01], ["Po", 0.5, 0.0, -1.176, 0.01], ["Po", 0.0, 0.0, 1.231, 0.01], ["Po", 0.5, 0.5, 1.231, -0.01], ["Po", 0.25, 0.25, 4.737, 0.0], ["Po", 0.25, 0.75, 4.737, 0.0], ["Po", 0.75, 0.25, 4.737, 0.0], ["Po", 0.75, 0.75, 4.737, 0.0]], "relaxed_in": "r²SCAN+rVV10"}, "bulk_crystal": {"cell": {"a": 4.534, "b": 4.535, "c": 26.67}, "sites": [["Ce", "2a", 0, 0, 0], ["Cm", "2b", 0.5, 0, 0.3396], ["Po", "2a", 0, 0, 0.2423], ["Po", "2a", 0, 0, 0.5982], ["Po", "2a", 0, 0, 0.8743], ["Po", "2b", 0.5, 0, 0.0984], ["Po", "2b", 0.5, 0, 0.4644], ["Po", "2b", 0.5, 0, 0.7426]], "relaxed_in": "r²SCAN+rVV10", "starting_structure": "a guess, made by putting other elements into another crystal's structure, with its cell estimated from like compounds, by learned potentials and a fit to DFT's volumes"}}, "values": {"exfoliation_energy_meV_per_Å2": 22.2, "exfoliation_energy_meV_per_atom": 57, "layer_band_gap_eV": 0.0, "layer_states_at_fermi_level_per_eV_per_atom": 0.32, "layer_work_function_eV": [4.72, 4.79], "layer_step_in_vacuum_level_eV": 0.06, "layer_magnetic_order": "antiferromagnetic", "layer_thickness_between_outermost_nuclei_Å": 9.47, "layer_strain_when_freed_percent": 0.0, "layer_spacing_in_the_crystal_Å": 13.33, "shortest_contact_between_layers_Å": 4.46}, "ground_state": {"method": "r²SCAN+rVV10", "program": "dft", "energy_above_hull_meV_per_atom": 0, "magnetic_order": "antiferromagnetic"}, "notes_on_the_results": {"notes": ["The cell given is the layer's magnetic one, with 2 times the area of its chemical cell.", "The shortest contact between the crystal's layers is Po–Po, which may be partly a chemical bond, unlike those in the van der Waals crystals of our tests."]}, "run_times": {"this_property": ["r²SCAN+rVV10 single point, 3 runs (16 atoms, 405 k-points, spin-polarised): 18 to 21 min each on 32 vCPUs (Intel Xeon), summing to 58 min.", "r²SCAN+rVV10 single point, 2 runs (16 atoms, 81 k-points, spin-polarised, cell with vacuum): 17 to 23 min each on 16 vCPUs (Intel Xeon).", "r²SCAN+rVV10 relaxation in a fixed cell, 3 runs (16 atoms, 81 k-points, spin-polarised, cell with vacuum): from 20 min (3 steps) to 32 min (4 steps) on 16 vCPUs (Intel Xeon), summing to 76 min.", "r²SCAN+rVV10 single point with band energies (16 atoms, 81 k-points, bands at 66 k-points, spin-polarised, cell with vacuum): 22 min on 16 vCPUs (Intel Xeon).", "Together these used 68 vCPU-hours."]}}